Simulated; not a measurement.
{"material": "amorphous Si₅₅Y₃₆Mg₉ oxide", "nominal_atomic_percent": {"Mg": 3.3, "O": 63.37, "Si": 20.15, "Y": 13.19}, "how_its_cells_were_made": "The learned potential PET-MAD-S 1.6 cooled 6 melts of about 99 atoms (starting temperature 3800 to 4300 K) at 83 to 95 K/ps, with its pressure corrected to DFT's, to 45% of their starting temperature, and then to 300 K in a few ps. VASP, in r²SCAN+rVV10 without spin, then relaxed each glass's atoms and volume at 0 K. Springs kept the hot anions from pairing. So fast a quench leaves more disorder than a real glass has, and the composition may really crystallise or unmix.", "cells": 6, "density": {"method": "The volume that VASP's r²SCAN+rVV10 gave after the learned potential's quench.", "known_error": "It was 4% from the measured density (root mean square) in 45 oxide glasses and dense films.", "g_per_cm3": 3.59}, "thermal_conductivity": {"method": "Calculated by the harmonic theory of Allen and Feldman, in r²SCAN+rVV10 without spin, by our plane-wave PAW DFT code. That relaxed each cell's atoms again at its volume, to 0.003 eV/Å, and found its force constants by perturbation theory, at 500 eV and Γ. They were interpolated to 4×4×4 wavevectors, with the long-ranged forces of the Born charges. A mode's diffusivity sums its couplings to the others by the heat flux, and we gave that sum's delta function a Gaussian's standard deviation of 1.3 meV, which is four spacings of the lower half of the modes. The modes have Bose–Einstein statistics, and the structure is frozen at every temperature. Anharmonicity, the long free paths of sound waves, any electrons' heat and a film's interfaces are left out.", "known_error": "It usually reads low, and it failed its check on films. For about 55 bulk oxide glasses at room temperature, it gave a median 0.8 of the measured value, and 0.65 to 1.1 for eight in ten. About a quarter of those were measured as diffusivities, which we multiplied by our own heat capacities. For 19 oxide and nitride films the median was 0.8 too, but that range was 0.5 to 1.6, and it predicted the changes between one laboratory's films no better than assuming none. In–Zn and In–Ga–Zn oxides read 0.45 to 0.75, and no oxide of Hf or Zr could be checked. Other temperatures are nearly unchecked, and the cold values can be much lower still, as Si₃N₄'s was at 100 K.", "numerical_tests": "In tests on three to fourteen oxide cells each, other k-points, a higher cutoff or HSE06 moved the value at 300 K by under 2%. Twice the atoms moved Al₂O₃'s by 2%, and SiO₂'s by −1 ± 8%. VASP's force constants, with our own sum, agreed within 3% in two cells.", "cautions": ["Some of these results are doubtful; see the notes after them."], "at_300_k_w_per_m_k": 0.764, "its_standard_error_over_the_cells": 0.01, "by_cell_at_300_k_w_per_m_k": {"1": 0.764, "2": 0.74, "3": 0.757, "4": 0.801, "5": 0.741, "6": 0.785}, "thermal_diffusivity_at_300_k_mm2_per_s": 0.361, "by_temperature_w_per_m_k": {"100 K": 0.411, "150 K": 0.554, "200 K": 0.649, "250 K": 0.716, "300 K": 0.764, "400 K": 0.83, "500 K": 0.87, "600 K": 0.896}, "notes_on_the_results": {"cautions": ["In cell 6, some interpolated modes away from Γ are imaginary, and are left out.", "In cell 6, halving or doubling the Gaussian changes the value at 100 K by 12%."]}}, "minimum_thermal_conductivity": {"method": "Cahill and Pohl's formula, for comparison, with the speeds of sound from Voigt's averages of VASP's r²SCAN+rVV10 elastic constants. For those a learned potential proposed how the ions follow a strain.", "known_error": "For about 75 oxides and nitrides, the value at 300 K was a median 1.0 times the measured one, and 0.7 to 1.6 for eight in ten. Such cells' Young's moduli average about a fifth under the measured ones, so the speeds are probably a tenth low.", "longitudinal_and_transverse_speeds_km_per_s": [5.77, 3.27], "at_300_k_w_per_m_k": 1.1, "at_high_temperature_w_per_m_k": 1.2}, "thermodynamics": {"method": "Our harmonic sums over the same r²SCAN+rVV10 modes of our DFT code, at constant volume.", "known_error": "They weren't checked against measurements. They leave out anharmonicity, expansion, the glass transition and the configurational entropy.", "heat_capacity_j_per_g_k": {"100 K": 0.229, "150 K": 0.353, "200 K": 0.451, "250 K": 0.528, "300 K": 0.59, "400 K": 0.678, "500 K": 0.735, "600 K": 0.772}, "vibrational_entropy_at_300_k_j_per_k_and_mole_of_atoms": 16.6, "zero_point_energy_mev_per_atom": 87.3}, "vibrations": {"method": "Our sums over the same harmonic r²SCAN+rVV10 modes and Allen–Feldman diffusivities of our DFT code, with the cells pooled. A participation ratio is 1 where all atoms share a mode's energy equally.", "known_error": "They weren't checked against measurements. In four cells of various glasses, VASP's wavenumbers agreed within about 5 cm⁻¹ (root mean square). So small a cell describes the lowest band poorly, and overstates a localised mode's participation ratio.", "columns": ["per cent of the modes", "their mean diffusivity in mm²/s", "per cent of the conductivity at 300 K", "their mean participation ratio at Γ", "per cent of the infrared intensity at Γ, by the Born charges of every cell"], "by_wavenumber_per_cm": {"0 to 100": [6.2, 0.77, 19.5, 0.28, 0.6], "100 to 200": [16.2, 0.504, 32.3, 0.36, 3.8], "200 to 300": [15.4, 0.346, 19.7, 0.43, 8.2], "300 to 400": [13.2, 0.258, 11.3, 0.39, 7.8], "400 to 500": [12.2, 0.247, 8.6, 0.4, 12.1], "500 to 600": [9.1, 0.219, 4.9, 0.33, 7.9], "600 to 700": [3.7, 0.094, 0.7, 0.19, 2.8], "700 to 800": [3.6, 0.081, 0.5, 0.15, 3.6], "800 to 900": [3.9, 0.068, 0.3, 0.09, 10.8], "900 to 1000": [8.0, 0.152, 1.1, 0.17, 21.9], "1000 to 1100": [6.9, 0.225, 1.1, 0.17, 16.4], "1100 to 1200": [1.7, 0.213, 0.2, 0.08, 4.0], "1200 to 1300": [0.1, 0.074, 0.0, 0.04, 0.2]}}, "dielectric_response": {"method": "Perturbation theory in r²SCAN+rVV10 by our DFT code, on a shifted 2×2×2 mesh, with the ions' part from the harmonic modes at Γ. One soft mode can dominate that part in a cell, so these are medians over every cell.", "known_error": "These weren't themselves checked against measurements. In 356 oxide cells both constants were a median 2% above those of a method in VASP, whose static constant erred by about 25% against measured oxides. That one was 1.6 to 1.8 times too high for five of nine films with much La or Zr, and only 0.4 to 0.6 of the four highest measured constants, those of Nb₂O₅, SrTa₂O₆, LaLuO₃ and a bismuth borate.", "electronic_dielectric_constant": 2.9, "static_dielectric_constant": 9.23, "mean_born_charges_e": {"Mg": 2.06, "O": -1.88, "Si": 3.19, "Y": 3.67}}, "run_times": ["r²SCAN+rVV10 relaxation, perturbation theory with a field and Allen–Feldman sums in our DFT code, 6 runs (96 to 101 atoms): 389 to 455 s each on 16 vCPUs (AMD EPYC)."]}